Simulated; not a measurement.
{"formula": "KCdFe2Br8", "space_group": "C2/m", "property": "electric field gradients and quadrupole couplings", "method": {"name": "r²SCAN+U+rVV10 (U = 2.5 eV on Fe)", "program": "dft", "known_error": "In our tests on 74 crystals, none a known magnet or with a U, 83 quadrupole couplings lay typically 10% from the measured ones, but small ones can be far off, and in four salts with nearly degenerate d orbitals Fe's Mössbauer splittings were mostly 1.6 to 3 times too large."}, "notes": ["The gradients are for atoms at rest. Vzz is the tensor's principal value of largest size. A coupling is the size of eQVzz/h, for the isotope's tabulated quadrupole moment Q (Stone, IAEA, INDC(NDS)-0833, 2021). A site's number counts its element's sites in the structure's order.", "The gradients are those of the magnetic state, whose order, uneven filling of the orbitals or slight distortion can give a site a gradient or an asymmetry that the structure's symmetry forbids. Where it makes a site's atoms differ, the largest is given. An NQR line leaves out the hyperfine field of that order, which would split it.", "The remaining notes are on the crystal's structure and ground state.", "r²SCAN+U+rVV10 can choose the wrong magnetic order, or give one to a crystal that really has none."], "caution": "Some of these results are doubtful; see the notes after them.", "values": {"sites": {"K": {"Vzz_1e21_V_per_m2": -1.49, "asymmetry": 0.39, "isotope": "39K", "quadrupole_coupling_size_MHz": 2.17, "highest_NQR_line_MHz": 1.11}, "Cd": {"Vzz_1e21_V_per_m2": -1.88, "asymmetry": 0.03}, "Fe": {"Vzz_1e21_V_per_m2": 11.4, "asymmetry": 0.3}, "Br1": {"Vzz_1e21_V_per_m2": 17.2, "asymmetry": 0.6, "Vzz_axis": "at 25° to its shortest bond (to Fe)", "isotope": "79Br", "quadrupole_coupling_size_MHz": 128, "highest_NQR_line_MHz": 67.7}, "Br2": {"Vzz_1e21_V_per_m2": 19.5, "asymmetry": 0.05, "Vzz_axis": "towards a neighbouring Fe", "isotope": "79Br", "quadrupole_coupling_size_MHz": 145, "highest_NQR_line_MHz": 72.7}, "Br3": {"Vzz_1e21_V_per_m2": 20.5, "asymmetry": 0.58, "Vzz_axis": "at 25° to its shortest bond (to Fe)", "isotope": "79Br", "quadrupole_coupling_size_MHz": 153, "highest_NQR_line_MHz": 80.9}}}, "structure": {"cell": {"a": 10.82, "b": 7.597, "c": 9.415, "beta": 97.67}, "sites": [["K", "2a", 0, 0, 0], ["Cd", "2c", 0, 0, 0.5], ["Fe", "4i", 0.3883, 0, 0.7239], ["Br", "4i", 0.2532, 0, 0.4989], ["Br", "4i", 0.3051, 0, 0.9426], ["Br", "8j", 0.0282, 0.2491, 0.7186]], "relaxed_in": "r²SCAN+U+rVV10 (U = 2.5 eV on Fe)", "starting_structure": "a calculated one from the Alexandria database"}, "ground_state": {"method": "r²SCAN+U+rVV10", "program": "dft", "energy_above_hull_meV_per_atom": 94, "magnetic_order": "ferromagnetic", "kind_of_order_is_decided_in_this_method": false}, "notes_on_the_results": {"notes": ["By Löwdin's projections, Br1's p orbital along the axis of Vzz holds 1.77 electrons, and the two across it 1.88 each on average; Br2's p orbital along the axis of Vzz holds 1.75 electrons, and the two across it 1.91 each on average; Br3's p orbital along the axis of Vzz holds 1.77 electrons, and the two across it 1.91 each on average. These counts move charge from anions to cations, so they compare only between sites with like neighbours, and to about 0.03 electron. In our tests an imbalance of under 0.2 electron followed the gradient poorly.", "At K, Cd and Fe, a coarser mesh of k-points may change the gradient by up to a quarter, or by 0.04 × 10²¹ V/m² where it is small.", "The remaining notes are on the crystal's structure and ground state.", "The magnetic order is undecided, since the lowest states are too close to rank with confidence.", "The electrons with a U may settle in several states, and this is the lowest that a search found in this cell.", "The ground state's Fermi level lies about 0.2 eV above a gap of about 0.6 eV, with 1 electron between them for every 12 atoms, and about 0.2 eV below a gap of about 1.3 eV, with 1 hole between them for every 12 atoms.", "The crystal comes out as a metal with its U, which suits insulators: a U favours moments, and an order of charges or orbitals that would open a gap can be missed."]}, "run_times": {"this_property": ["r²SCAN+U+rVV10 single point with electric field gradients, 2 runs (12 atoms, spin-polarised): 86 s (256 k-points) and 3.1 min (588 k-points) on 16 vCPUs (Intel Xeon).", "r²SCAN+U+rVV10 single point (12 atoms, 256 k-points, spin-polarised): 86 s on 16 vCPUs (Intel Xeon).", "Together these used 96 vCPU-minutes."]}}